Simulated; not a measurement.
{"formula": "Ti12In3Sn", "space_group": "Pmmm", "property": "orbital make-up of the electronic states", "method": {"name": "r²SCAN, with Löwdin's projections of the states", "program": "our DFT code", "known_error": "In our tests on 61 crystals, our DFT code and VASP agreed within 0.05 eV on a centre and 1 point on a share nine times in ten, but another choice of orbitals often changes a share by 10 to 60% of itself, and typically moves a centre by 0.1 eV, or by 0.3 for an early metal's d and 0.7 for a metal's p."}, "notes": ["Our DFT code projects the states on free atoms' orbitals, made orthogonal by Löwdin's method, and our own script averages over energy, so counts and shares are approximate.", "A shell's centre is the mean energy of the middle 80% of its filled states, over all its element's atoms, and its marks are the means around their 10% and 90% points. Its count includes its share of the bonds, so a formally empty shell has one too.", "Energies are from the Fermi level, and states are counted down to −17 eV. A shell may have gaps between its marks, so its centre is a mean and needn't be a level. Weight in a distant band can pull a mark far out, and the centre too.", "Densities of states are of both spins, and are converged to about 5%, except beside narrow peaks and in dips. Those at the Fermi level are averaged over about 0.1 eV, so beside a steep edge they take in its tail.", "The rest of the states lies in shells that aren't named, such as most elements' outer s, or in no orbital, as between the atoms. Most metals' empty p shells aren't projected on, so their neighbours' counts and shares take in part of that weight.", "These states are calculated without spin–orbit coupling, which would split In 5p and Sn 5p.", "The remaining notes are on the crystal's structure and ground state.", "r²SCAN can give a metal moments that are too large, or that the real one lacks, and can choose the wrong order."], "caution": "The crystal's structure or ground state is in some doubt; see the notes after the results.", "structure": {"cell": {"a": 5.28, "b": 5.276, "c": 10.556}, "sites": [["Ti", "2i", 0.2497, 0, 0], ["Ti", "2j", 0.2502, 0, 0.5], ["Ti", "2r", 0, 0.5, 0.1248], ["Ti", "2r", 0, 0.5, 0.3752], ["Ti", "4v", 0.5, 0.25, 0.2501], ["In", "1f", 0.5, 0.5, 0], ["In", "2q", 0, 0, 0.2504], ["Sn", "1h", 0.5, 0.5, 0.5]], "relaxed_in": "r²SCAN", "starting_structure": "a calculated one from the Alexandria database"}, "values": {"filled_shells": {"Ti 3d": {"electrons_per_atom": 2.9, "centre_eV": -1.22, "lower_mark_eV": -3.1, "upper_mark_eV": -0.2}, "In 5s": {"electrons_per_atom": 1.2, "centre_eV": -6.28, "lower_mark_eV": -7.2, "upper_mark_eV": -3.8}, "In 5p": {"electrons_per_atom": 2.9, "centre_eV": -2.26, "lower_mark_eV": -4.1, "upper_mark_eV": -0.8}, "Sn 5s": {"electrons_per_atom": 1.4, "centre_eV": -8.25, "lower_mark_eV": -8.8, "upper_mark_eV": -5.4}, "Sn 5p": {"electrons_per_atom": 3.4, "centre_eV": -3.0, "lower_mark_eV": -4.4, "upper_mark_eV": -1.3}}, "states_at_the_fermi_level_per_eV_per_atom": 0.92, "mean_states_per_eV_per_atom_in_ranges_from_the_fermi_level": {"−1.5 to 0 eV": 1.18, "−0.3 to 0 eV": 1.2, "0 to 0.3 eV": 0.7, "0 to 1.5 eV": 1.04}, "shares_at_the_fermi_level_percent": {"Ti 3d": 80, "In 5p": 6, "Sn 5p": 1, "In 5s": 1, "the rest": 12}, "states_at_the_fermi_level_per_eV_per_atom_of_its_element": {"Ti 3d": 0.98, "In 5s": 0.025, "In 5p": 0.3, "Sn 5s": 0.024, "Sn 5p": 0.19}}, "ground_state": {"method": "r²SCAN", "program": "our DFT code", "energy_above_hull_meV_per_atom": 14, "magnetic_order": "ferromagnetic", "kind_of_order_is_decided_in_this_method": false}, "notes_on_the_results": {"notes": ["Within 1.5 eV of the Fermi level the density of states, per eV and atom and averaged over about 0.1 eV, is highest (1.67) at −1.45 eV. It stays above half of that from −1.78 to −0.68 eV, which reaches beyond those 1.5 eV. Within 1.5 eV of the Fermi level it is lowest (0.65) at +0.20 eV.", "The remaining notes are on the crystal's structure and ground state.", "The magnetic order is undecided, since the lowest states are too close to rank with confidence."]}, "run_times": {"this_property": ["Our DFT code, r²SCAN single point with density of states, 2 runs (16 atoms, 196 k-points, 1,183-point k-mesh for the density of states, spin-polarised): 98 s to 2.1 min each on 16 vCPUs (AMD EPYC)."]}}